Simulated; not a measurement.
{"formula": "Ba8ZrTi7O24", "space_group": "I4mm", "property": "barrier to an ion's migration", "of": {"ion": "O", "charge": -2, "mechanism": "vacancy", "path": "the easiest"}, "method": {"name": "HSE06 in a supercell, on paths from nudged elastic bands in the learned potential PET-MAD", "program": "The DFT code, with UPET 0.3.1 and ASE 3.30 for the paths", "known_error": "In our tests on 21 barriers of charged defects in insulators, nearly all of them vacancies, HSE06 missed the measured one by 0.16 eV on average and was too low in 17, where r²SCAN missed by 0.13 eV."}, "notes": ["The barrier is the least energy, above the lowest form of one isolated vacancy, at which the hops that were found join into an endless path. The energy to make the vacancy, its binding to other defects, and zero-point motion are left out.", "The supercell has 80 atoms and repeats every 10.0 Å, with the crystal's lattice held. The vacancy is made by removing O²⁻, against a uniform background charge, so no polaron goes with it. The lattice is r²SCAN's, and HSE06's own could give another barrier. The potential has no notion of charge, so its own energies may be those of another charge.", "The potential's own values come from structures that the learned potential PET-MAD relaxed and DFT didn't. The potential was trained on r²SCAN, and has no notion of charge.", "HSE06 samples the supercell's whole zone with one special k-point.", "The limiting hop is that of DFT's path, and needn't be the one that sets the potential's own barrier.", "An element's sites are numbered in the order in which the structure lists them.", "Fixed settings of the search for hops, unless a run says otherwise: BFGS relaxes the defect's forms to 0.015 eV/Å or for 150 steps, whichever comes first. A band starts with 5 to 9 images between its ends, and has springs of 1 eV/Å² and the improved tangent. FIRE moves it to 0.3 eV/Å or for 25 steps, and then, with its top image climbing and looser limits for the others, to 0.04 eV/Å or for 80 steps. A band that passes a resting place is split there. A top image that hasn't settled is then moved on its own, by BFGS. A hop is given up if its ends relax to other places, if over 0.12 eV/Å is left on its top image, or if an atom jumps over 2.2 Å between images. In a larger cell BFGS relaxes each form and saddle to 0.01 eV/Å or for 110 steps, with a saddle kept from moving along its band. Any band still running 120 minutes into the search is stopped, and so is any relaxation at 180 minutes.", "Fixed settings of DFT's correction of a hop: it takes up to 10 quasi-Newton steps, which start from the potential's force constants and move no atom over 0.2 Å. They end once the next is predicted to change the energy by under 0.02 eV, or 0.06 after the last that is allowed, and that change is added. A saddle whose first forces reach 0.15 eV/Å (rms) is also tested by a step off it, if any step is left. HSE06 takes its own such steps after the semilocal functional's, from that one's geometry and force constants wherever it has settled the cell.", "The remaining notes are on the crystal's structure and ground state.", "The gap in r²SCAN is typically 20 to 30% too narrow, by our tests."], "caution": "Some of these results are doubtful; see the notes after them.", "values": {"barrier_eV": 0.66, "hops_calculated_in_DFT": [{"between": "O7 and O7", "length_Å": 2.82, "direction": "along ⟨110⟩", "saddle_above_the_lowest_form_eV": 0.34}, {"between": "O7 and O1", "length_Å": 2.82, "direction": "along ⟨201⟩", "saddle_above_the_lowest_form_eV": 0.54}, {"between": "O9 and O8", "length_Å": 2.83, "direction": "along ⟨110⟩", "saddle_above_the_lowest_form_eV": 0.59}, {"between": "O6 and O9", "length_Å": 2.79, "direction": "along ⟨201⟩", "saddle_above_the_lowest_form_eV": 0.65}, {"between": "O9 and O4", "length_Å": 2.81, "direction": "along ⟨201⟩", "saddle_above_the_lowest_form_eV": 0.66}, {"between": "O6 and O8", "length_Å": 2.82, "direction": "along ⟨201⟩", "saddle_above_the_lowest_form_eV": 0.7}, {"between": "O7 and O5", "length_Å": 2.83, "direction": "along ⟨201⟩", "saddle_above_the_lowest_form_eV": 0.7}, {"between": "O8 and O8", "length_Å": 2.82, "direction": "along ⟨110⟩", "saddle_above_the_lowest_form_eV": 0.7}, {"between": "O5 and O8", "length_Å": 2.91, "direction": "along ⟨201⟩", "saddle_above_the_lowest_form_eV": 0.71}, {"between": "O1 and O8", "length_Å": 2.9, "direction": "along ⟨201⟩", "saddle_above_the_lowest_form_eV": 0.74}, {"between": "O7 and O6", "length_Å": 2.95, "direction": "along ⟨201⟩", "saddle_above_the_lowest_form_eV": 0.78}, {"between": "O9 and O9", "length_Å": 2.85, "direction": "along ⟨110⟩", "saddle_above_the_lowest_form_eV": 0.87}], "energy_above_the_lowest_form_eV": {"O7": 0.0, "O6": 0.1, "O5": 0.1, "O9": 0.17, "O1": 0.22, "O8": 0.24, "O4": 0.27}, "neighbours_of_the_moving_ion": {"at_the_limiting_saddle": "1 Ti at 1.75 Å and 2 Ba at 2.51 Å", "nearest_other_atom_there": "O at 2.65 Å", "nearest_Ti_there_had_they_not_moved": "1.41 Å", "nearest_Ti_when_it_is_on_its_lattice_site": "1 at 1.88 Å"}, "by_the_learned_potential_alone": {"barrier_without_size_correction_eV": 0.9, "energies_along_the_limiting_hop_without_size_correction_eV": [0.16, 0.36, 0.74, 0.95, 0.82, 0.46, 0.23], "limiting_hop_bows_by_Å": 0.1}}, "structure": {"cell": {"a": 8.01, "c": 16.438}, "sites": [["Ba", "8c", 0.2455, 0.2455, 0], ["Ba", "8c", 0.2481, 0.2481, 0.2528], ["Zr", "2a", 0, 0, 0.6266], ["Ti", "2a", 0, 0, 0.1312], ["Ti", "2a", 0, 0, 0.3795], ["Ti", "2a", 0, 0, 0.8773], ["Ti", "4b", 0, 0.5, 0.1321], ["Ti", "4b", 0, 0.5, 0.381], ["O", "2a", 0, 0, 0.2433], ["O", "2a", 0, 0, 0.4918], ["O", "2a", 0, 0, 0.7503], ["O", "2a", 0, 0, 0.9914], ["O", "4b", 0, 0.5, 0.2431], ["O", "4b", 0, 0.5, 0.4911], ["O", "8d", 0.2487, 0, 0.1222], ["O", "8d", 0.2489, 0, 0.3712], ["O", "8d", 0.2512, 0, 0.8719], ["O", "8d", 0.2592, 0, 0.6199]], "relaxed_in": "r²SCAN", "starting_structure": "an ordered model of a disordered alloy, made by putting other elements into a structure from the Materials Project or the Crystallography Open Database and relaxing it with the learned potential PET-OMat"}, "ground_state": {"method": "r²SCAN", "program": "dft", "energy_above_hull_meV_per_atom": 5, "magnetic_order": "none"}, "notes_on_the_results": {"notes": ["In PET-MAD the perfect supercell is slightly unstable: relaxed from small random shifts, its atoms end up to 0.10 Å from their sites, and its energy falls by 2.6 meV per atom, or 0.21 eV in all. The hops are those of the distorted supercell, with one of each kind standing for the rest.", "As the potential relaxes it in this supercell, without DFT, the vacancy is lowest at O6. It is 0.01 eV higher at O5, 0.03 eV higher at O7, 0.16 eV higher at O9 and 0.20 eV higher at O1.", "The barrier isn't corrected for the strain between the defect and its periodic copies, which is often worth 0.1 eV. The potential's correction, from a cell of 320 atoms (16.0 Å), wasn't applied, since the potential is too far from HSE06 here. By a sum over point charges, the charge's interaction with its copies makes the barrier too high by about 0.5 eV divided by the static permittivity, which wasn't calculated.", "For comparison, r²SCAN by the DFT code puts the limiting saddle 0.80 eV above the same form of the vacancy, in the same supercell, where HSE06 has 0.66.", "On the vacancy as r²SCAN had relaxed it, HSE06 found forces of 0.15 eV/Å (rms), and took 1 step, which moved atoms by up to 0.03 Å. On the saddle as r²SCAN had relaxed it, HSE06 found forces of 0.15 eV/Å (rms), and took 1 step, which moved atoms by up to 0.05 Å.", "HSE06's barrier was sought only for the easiest path. In the semilocal functional, the easiest path takes 0.80 eV, and joining hops into one network in all three directions takes 0.80 eV, by a calculation that rests partly on structures which only the potential relaxed.", "In the supercell the potential has 0.90 eV for the saddle that limits its own easiest path, and on the same structures, with no atom moved, a second potential, PET-OMat, has 0.79 eV.", "The search follows a limited number of forms and hops, and can miss a lower path. Of 45 candidate hops, 14 were followed to a saddle."]}, "run_times": {"this_property": ["HSE06 single point, 52 runs: from 15 s (40 atoms, 4 k-points) to 62 s (79 atoms, 1 k-point, charged cell) on 16 vCPUs (AMD EPYC), summing to 43 min.", "r²SCAN single point, 42 runs: from 13 s (40 atoms, 4 k-points) to 28 s (79 atoms, 1 k-point, charged cell) on 4 vCPUs (AMD EPYC), summing to 15 min.", "The learned potential PET-MAD, relaxations and nudged elastic bands for a vacancy's hops (79 atoms, at least 14 paths, minima and saddles relaxed again with 319 atoms): 14 min on 16 vCPUs (AMD EPYC).", "The learned potential PET-MAD, finite-difference Hessian to precondition DFT's steps, 19 runs (79 atoms): 71 to 96 s each on 4 vCPUs (AMD EPYC), summing to 27 min.", "Together these used 18 vCPU-hours."]}}